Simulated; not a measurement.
{"formula": "In2AsP", "space_group": "R3m", "property": "quasiparticle band gap", "method": {"name": "G₀W₀ from r²SCAN, without phonons or spin–orbit coupling, but for the values that name the coupling", "program": "dft", "known_error": "In our tests on 16 semiconductors with heavy atoms, none an oxide, G₀W₀ from r²SCAN missed the measured band gap by 0.2 eV on average without spin–orbit coupling, and by 0.13 with it."}, "notes": ["For the gap with spin–orbit coupling, each band edge is moved as the coupling moves it in r²SCAN.", "The DFT code gives the quasiparticle levels, and our own scripts extrapolate them in plane waves and k-points and interpolate them onto a denser mesh of k-points."], "values": {"band_gap_eV": 0.84, "gap_type": "direct", "valence_top_at": "Γ", "conduction_bottom_at": "Γ", "least_direct_gap_eV": 0.84, "numerical_error_eV": 0.06, "quasiparticle_weight_at_valence_top": 0.75, "quasiparticle_weight_at_conduction_bottom": 0.77, "gap_between_the_same_states_in_r²SCAN_eV": 0.54, "gap_between_the_same_states_with_bare_exchange_eV": 5.1, "band_gap_with_spin_orbit_eV": 0.76, "least_direct_gap_with_spin_orbit_eV": 0.76}, "structure": {"cell": {"a": 4.23, "c": 20.728}, "sites": [["In", "3a", 0, 0, 0], ["In", "3a", 0, 0, 0.4955], ["As", "3a", 0, 0, 0.6224], ["P", "3a", 0, 0, 0.1231]], "relaxed_in": "r²SCAN+rVV10", "starting_structure": "a calculated one from the Alexandria database"}, "ground_state": {"method": "r²SCAN+rVV10", "program": "dft", "energy_above_hull_meV_per_atom": 6, "band_gap_eV": 0.52, "magnetic_order": "none"}, "notes_on_the_results": {"notes": ["G₀W₀ starts from r²SCAN without rVV10, whose gap on this structure is 0.54 eV.", "On 256 k-points, with the screening and the empty bands cut off at 100 eV, G₀W₀'s gap is an unconverged 0.82 eV. Extrapolating the mesh, from 108 and 256 points, changes that by +0.03 eV. Extrapolating the basis, by runs with harder PAW files and cutoffs of up to 400 eV on a coarser mesh, and by a remainder that is fitted to higher cutoffs in small cells, changes it by −0.01 eV. The numerical error is about ±0.06 eV, mostly from the basis."]}, "run_times": {"this_property": ["G₀W₀@r²SCAN quasiparticle energies with their ground state, 6 runs (4 atoms): from 6 s (4 k-points, 266 bands, 100 eV screening cutoff) to 51 s (4 k-points, 1,976 bands, 400 eV screening cutoff) on 4 vCPUs (AMD EPYC), summing to 2.4 min.", "G₀W₀@r²SCAN quasiparticle energies with their ground state (4 atoms, 256 k-points, 266 bands, 100 eV screening cutoff): 32 s on 16 vCPUs (AMD EPYC).", "r²SCAN+rVV10 single point with band energies, 2 runs (4 atoms, 242 k-points): 10 s (bands at 22 k-points) and 10 s (bands at 23 k-points) on 4 vCPUs (AMD EPYC).", "r²SCAN single point, 2 runs (4 atoms): 6 s (108 k-points) and 7 s (392 k-points) on 4 vCPUs (AMD EPYC).", "r²SCAN single point with band energies, 4 runs (4 atoms, 242 k-points): from 6 s (bands at 19 k-points) to 13 s (bands at 150 k-points) on 4 vCPUs (AMD EPYC), summing to 31 s.", "r²SCAN+SOC single point with band energies (4 atoms, 196 k-points, with a search for the band edges over many further k-points): 8 s on 16 vCPUs (AMD EPYC).", "Together these used 25 vCPU-minutes."]}}